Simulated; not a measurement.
{"formula": "SrSeO4", "space_group": "P2_1/c", "property": "the gap in a hybrid whose exact exchange follows the crystal's screening at every distance", "method": {"name": "a range-separated dielectric-dependent hybrid, starting from the crystal as relaxed in r²SCAN", "program": "dft", "run_in": "DD-RSH-CAM with spin–orbit coupling", "in_general": "DD-RSH-CAM (Chen et al., 2018, Phys. Rev. Materials 2, 073803) has full exact exchange at short range, and at long range a share 1/ε∞, by r²SCAN. Elements beyond Ni bring spin–orbit coupling, except beside some lanthanides. Zero-point motion is omitted. On 37 semiconductors without O or Cu, at measured cells, its mean error was 0.16 eV, and plain HSE06's 0.22. Many oxides' gaps are 0.5 to 1 eV too wide. The DFT code gives the permittivity, the screening and the levels. Our own scripts fit the range, and find the band edges, taking levels between the k-mesh's points from a like hybrid of shorter range."}, "notes": ["The DFT code calculated the crystal as relaxed in r²SCAN, with no atom moved, and made its orbitals self-consistent in the dielectric-dependent hybrid DD-RSH-CAM. Here its share of exact exchange falls from 100% at short range to 35.1% at long range, and the rest is PBE's. The share is half way down when two electrons are 0.34 Å apart."], "structure": {"cell": {"a": 6.871, "b": 7.355, "c": 8.665, "beta": 127.03}, "sites": [["Sr", "4e", 0.1787, 0.1567, 0.2795], ["Se", "4e", 0.3085, 0.665, 0.1935], ["O", "4e", 0.1165, 0.6621, 0.6148], ["O", "4e", 0.1913, 0.5047, 0.2469], ["O", "4e", 0.3287, 0.6099, 0.0194], ["O", "4e", 0.4108, 0.2152, 0.1241]], "relaxed_in": "r²SCAN", "starting_structure": "a measured one from the Crystallography Open Database"}, "values": {"band_gap_by_DD-RSH-CAM_in_eV": 8.65, "excess_of_the_least_direct_gap_over_the_band_gap_by_DD-RSH-CAM_in_eV": 0.03, "electronic_permittivity_by_r²SCAN": 2.85, "inverse_range_of_the_screening_in_Å⁻¹": 1.4}, "notes_on_the_results": {"notes": ["The share at long range is the inverse of the electronic permittivity, which by perturbation theory in r²SCAN is 2.85, the mean of the principal values 2.79, 2.81 and 2.95.", "The inverse range, μ = 1.40 Å⁻¹, is fitted to the screening, as calculated at 1454 wavevectors in the random-phase approximation on r²SCAN's bands.", "Band gap in DD-RSH-CAM, with spin–orbit coupling: 8.65 eV, indirect, from the zone-boundary point k = (0.5, 0, 0) to Γ. The least direct gap is 8.68 eV, at Γ. Without the coupling the band gap is the same. The change that the coupling makes was found on a coarser k-mesh. Here k is in the reciprocal axes of the conventional cell."]}, "run_times": {"this_calculation": ["r²SCAN DFPT permittivity and Born charges with their ground state (24 atoms, 36 k-points, further k-points of its own for the field's response): 16 s on 16 vCPUs (AMD EPYC).", "RPA@r²SCAN dielectric matrix at one q-point with its ground state (24 atoms, 2 k-points, 1,458 empty bands, 150 eV screening cutoff): 26 s on 16 vCPUs (AMD EPYC).", "DD-RSH-CAM single point, 2 runs (24 atoms): 33 s (12 k-points) and 1.8 min (20 k-points) on 16 vCPUs.", "DD-RSH-CAM's screened stand-in single point with band energies, 2 runs (24 atoms, bands at 6 k-points): 2.8 min (12 k-points) and 4.7 min (20 k-points) on 16 vCPUs.", "r²SCAN+SOC single point with band energies (24 atoms, 3×3×3 k-mesh, with a search for the band edges over many further k-points): 40 s on 16 vCPUs (AMD EPYC).", "DD-RSH-CAM+SOC single point (24 atoms, 12 k-points): 4.8 min on 16 vCPUs (AMD EPYC).", "DD-RSH-CAM's screened stand-in+SOC single point with band energies (24 atoms, 12 k-points, bands at 1 k-point): 6.2 min on 32 vCPUs (Intel Xeon).", "Together these used 7.5 vCPU-hours."]}}